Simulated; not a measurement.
{"property": "capture of carriers at a defect's level", "host": "zinc-blende GaAs", "formula": "GaAs", "space_group": "F-43m", "defect": "As on a site of Ga next to Zn on a site of Ga", "symbol": "As_Ga–Zn_Ga", "level": "(+1/0)", "series": ["Capture at the levels of As_Ga–Zn_Ga in zinc-blende GaAs", "Capture at the (+1/0) level of As_Ga in zinc-blende GaAs, alone and with a neighbouring defect", "Capture at the (+1/0) level of Zn_Ga in zinc-blende GaAs, alone and with a neighbouring defect"], "method": "Every value is calculated by DFT, and not measured, in our plane-wave PAW DFT code. Each is under its method's name: the screened hybrid HSE06; DD-r²SCAN, which is r²SCAN with a share of 1/ε∞ = 0.086 of unscreened exact exchange; the middle-range hybrid HISS; or plain r²SCAN, whose gap is too narrow. The cell has 216 sites, on r²SCAN's lattice, with one mean-value k-point and smooth cutoffs centred on 300 eV (HSE06 and HISS) and 360 eV (DD-r²SCAN and r²SCAN). The defect's runs and the band edges take large frozen cores for As. Each charge's start came from a search of many sites, shapes and spins in r²SCAN and HSE06, on an earlier build. HSE06 relaxed those starts. To find two states that a downhill path joins, one charge's structure is then given the other charge and relaxed. Each method relaxed both states at those spins, and followed each along the line through the minima, with closed shells kept unpolarised. Lower electronic states were searched for at both minima's structures, and not at the other points. The points take a looser SCF tolerance than the default, which moved a test's energy by under 0.2 meV. Where the carrier leaves its orbital on the defect, the difference of the two curves is extended as a straight line. Levels have Kumagai and Oba's correction (Phys. Rev. B 89, 195205), and count from that method's own band edges. The ions beyond the cell are added, as a second vibration that a point charge displaces, to the relaxation energies, Huang–Rhys factors, light, barriers and cross-sections. Cross-sections follow Alkauskas, Yan and Van de Walle (Phys. Rev. B 90, 075202), on each method's anharmonic curves. All take HSE06's electron–phonon coupling with the bands within 26 meV of the edge, uncorrected for the cell's charge, and a point charge's Sommerfeld factor at HSE06's harmonic mean mass. That analysis is by our own code. There is no spin–orbit coupling, dispersion term, vibrational entropy or narrowing of the gap by vibrations.", "lab_check": {"result": "This kind missed most of the marks that were set before it was compared with measurements. Only its levels passed. The figures are HSE06's, mostly for Si, Ge and GaN, and no gate oxide or silicon nitride was checked.", "levels": "Passed in HSE06 and DD-r²SCAN, and missed in the other two. 55 of 57 were found, and missed by 0.13 eV on average (10% of the gap), and by up to 0.67. DD-r²SCAN's missed by 0.13, HISS's by 0.18 and r²SCAN's by 0.28. Differences within a host missed by 0.14 eV, which is 90% of their mean size, though those over 0.2 eV had the right sign in 93% of pairs. The only three in oxides (Ga₂O₃ and ZnO) were all about 0.4 eV too shallow (34 to 71% of their depth). HSE06's gaps of GaN and AlN are 8% too narrow, and the other hybrids' 5 to 16% too wide. Oxides' gaps may be further off.", "relaxation_energies": "Missed. 20 were too large by 0.17 eV on average (53% of the measured mean), as an offset and not a factor, and the other hybrids' were larger still. In GaN about 0.07 eV of that comes from how the measured ones are defined. Changes within a host were good to 28%, and those over 0.1 eV had the right sign in 96% of pairs. Ten phonon energies were 37% too low, largely as they leave out the ions beyond the cell.", "light": "Missed. All 16 energies were too low, by 0.45 eV on average (17%; DD-r²SCAN's missed by 12% and HISS's by 11%) and by up to 1.3 in ZnO, though changes over 0.2 eV within a host all had the right sign. Ten widths in GaN were within 11% on average, but their order was unreliable.", "cross_sections": "Missed badly. 30 of 44 got a value. The 16 that release under three times their relaxation energy were off by a median factor of 10, and by up to 10⁵. The other 14 were off by a median factor of about 6,000, and by up to 10¹⁰ or more, nearly all too low, as were all 7 at attractive centres.", "barriers": "Missed. The cross-sections' own had a value for only 11, which missed by 0.02 eV on average, or as much as their size. Of the 16 classical barriers on the curves, 8 were under 0.1 eV, and the rest were 0.12 to 2.3 eV. So a high barrier or a small cross-section here doesn't show that the real capture is slow."}, "known_error": "A random sample, of 69 levels of 25 defects, was repeated in HSE06 in a cell about twice as large, at one k-point. In gaps over 2 eV the levels moved by 0.3% of the gap on average, the relaxation energies by 1.5% of their mean and the barriers by 5% of theirs. In narrower gaps those were 1.3%, 7% and 27%, the last mostly in a few cases. Cross-sections typically moved under twofold, but at worst by over 10⁵ (in Ge). By the later, fuller set of those repeats, about one in nine distances between the minima, and one in seven Huang–Rhys factors, moved by 10% or more. Searching 26 crossings in all coordinates changed their barriers by about 20% of their mean, and lowered 5 by over 0.1 eV. In a small cell, VASP's HSE06 repeated 172 sums of the two relaxation energies to 0.3% of their mean in the wider gaps, and to 0.5% in the narrower. In one more it ended in another electronic state, and was 55% higher. A barrier that rests on an extended curve is rough. Searching 61 defects again, with three times the random moves, found a lower state at 7 of their 183 stable charges (4%).", "definitions": "Q is the mass-weighted distance along the straight line from the higher charge's minimum (x = 0) to the lower's (x = 1). A charge's relaxation energy is its energy at the other's structure above its own minimum. Its phonon energy is from the cell's curvature along Q about that minimum, and its Huang–Rhys factor counts the phonons in its relaxation. A barrier on the curves is the least classical energy at which the two states meet, with the carrier at its band's edge. Tunnelling or a crossing off the line can make a real activation energy far lower, and a repulsive centre's field adds to it. Marcus's is (released − λ)²/4λ, for the mean relaxation energy λ, where the two are within twofold. A capture is inverted if it releases more than the final charge's relaxation energy. Light's energies are vertical ones, between the level and that band's edge. They're given where they lie in the gap and both charges keep the carrier on the defect, and don't show that it glows. A width is at half height, for a Gaussian. It takes one vibration along the line for all those in the cell, and so is narrower than they would give wherever soft and stiff ones both take part. A cross-section is for direct capture by many phonons alone, into one final structure, and is the coefficient over √(3kT/m), with the density-of-states mass. It leaves out capture through excited or hydrogen-like states, other vibrations, Auger capture and light, so a real one can be far larger. The carrier is taken to be in its band, though many oxides trap holes by themselves. A host's atom between the sites, with an empty site beside it, has sometimes just swung aside by about 1 Å, with its bonds whole. A small v is a vacancy.", "notes_with_values_in_HSE06_unless_they_name_another_method": ["Some of these results are doubtful; see the notes after them."], "band_gap_eV": {"HSE06": 1.35, "DD-r²SCAN": 1.35, "HISS": 1.72, "r²SCAN": 0.96}, "level_above_valence_band_eV": {"HSE06": 0.75, "DD-r²SCAN": 0.67, "HISS": 0.95, "r²SCAN": 0.46}, "distance_between_the_minima_u½Å": {"HSE06": 2.01, "DD-r²SCAN": 2.03, "HISS": 2.06, "r²SCAN": 1.94}, "longest_move_of_an_atom_Å": {"HSE06": 0.09, "DD-r²SCAN": 0.1, "HISS": 0.1, "r²SCAN": 0.09}, "part_of_each_relaxation_energy_from_ions_beyond_the_cell_eV": 0.01, "states": [{"charge": 1, "net_spin_μB": 0, "structure_in_HSE06": "One As lies on a 4-fold site of Ga, with 4 As at 2.46 to 2.48 Å. One Zn lies on a 4-fold site of Ga, with 4 As at 2.42 to 2.50 Å. Those two atoms are 4.04 Å apart.", "relaxation_energy_eV": {"HSE06": 0.17, "DD-r²SCAN": 0.17, "HISS": 0.19, "r²SCAN": 0.15}, "phonon_energy_meV": {"HSE06": 18, "DD-r²SCAN": 18, "HISS": 19, "r²SCAN": 18}, "Huang_Rhys_factor": {"HSE06": 8.9, "DD-r²SCAN": 9.0, "HISS": 9.7, "r²SCAN": 8.1}}, {"charge": 0, "net_spin_μB": 1, "structure_in_HSE06": "One As lies on a 4-fold site of Ga, with 4 As at 2.49 to 2.55 Å. One Zn lies on a 4-fold site of Ga, with 4 As at 2.43 to 2.48 Å. Those two atoms are 4.04 Å apart.", "relaxation_energy_eV": {"HSE06": 0.17, "DD-r²SCAN": 0.17, "HISS": 0.19, "r²SCAN": 0.15}, "phonon_energy_meV": {"HSE06": 18, "DD-r²SCAN": 18, "HISS": 19, "r²SCAN": 17}, "Huang_Rhys_factor": {"HSE06": 9.0, "DD-r²SCAN": 9.2, "HISS": 9.9, "r²SCAN": 8.3}}], "electron_capture": {"reaction": "As_Ga–Zn_Ga(+1) + e⁻ → As_Ga–Zn_Ga(0)", "centre": "attractive", "energy_released_eV": {"HSE06": 0.6, "DD-r²SCAN": 0.68, "HISS": 0.77, "r²SCAN": 0.5}, "barrier_rests_on_an_extended_curve_in": "r²SCAN", "barrier_on_the_curves_eV": {"HSE06": 0.32, "DD-r²SCAN": 0.44, "HISS": 0.53, "r²SCAN": 0.22}, "Marcus's_barrier_eV": {"HSE06": 0.28, "DD-r²SCAN": 0.38, "HISS": 0.43, "r²SCAN": 0.2}, "emitted_light_eV": {"HSE06": 0.43, "DD-r²SCAN": 0.51, "HISS": 0.57, "r²SCAN": 0.35}, "its_width_at_0_K_eV": {"HSE06": 0.13, "DD-r²SCAN": 0.13, "HISS": 0.14, "r²SCAN": 0.13}, "absorbed_light_that_frees_the_carrier_eV": {"HSE06": 0.77, "DD-r²SCAN": 0.84, "HISS": 0.96, "r²SCAN": 0.65}, "doubts_on_the_cross_section": "In HSE06 the capture releases over three times its relaxation energy, where one vibration gives far too little, and other routes usually take over. An attractive centre often captures much faster through its hydrogen-like states.", "direct_multiphonon_cross_section_at_300_K_cm²": {"HSE06": 1.7e-17, "DD-r²SCAN": 9.7e-19, "HISS": 1.2e-19, "r²SCAN": 2.5e-16}, "its_range_among_the_hybrids_in_decades": 2.2, "in_HSE06": {"coupling_eV_per_u½Å": 0.035, "coupling_taken_at": "As_Ga–Zn_Ga(0)", "Sommerfeld_factor_at_300_K": 3.2, "coefficient_at_300_K_cm³_per_s": 8.3e-10, "cross_section_cm²": {"150 K": 5.6e-19, "450 K": 1.3e-16}, "its_activation_energy_near_300_K_eV": 0.14}}, "hole_capture": {"reaction": "As_Ga–Zn_Ga(0) + h⁺ → As_Ga–Zn_Ga(+1)", "centre": "neutral", "energy_released_eV": {"HSE06": 0.75, "DD-r²SCAN": 0.67, "HISS": 0.95, "r²SCAN": 0.46}, "barrier_rests_on_an_extended_curve_in": "r²SCAN", "barrier_on_the_curves_eV": {"HSE06": 0.58, "DD-r²SCAN": 0.44, "HISS": 0.9, "r²SCAN": 0.18}, "Marcus's_barrier_eV": {"HSE06": 0.5, "DD-r²SCAN": 0.37, "HISS": 0.75, "r²SCAN": 0.16}, "emitted_light_eV": {"HSE06": 0.58, "DD-r²SCAN": 0.5, "HISS": 0.76, "r²SCAN": 0.31}, "its_width_at_0_K_eV": {"HSE06": 0.13, "DD-r²SCAN": 0.13, "HISS": 0.14, "r²SCAN": 0.12}, "absorbed_light_that_frees_the_carrier_eV": {"HSE06": 0.92, "DD-r²SCAN": 0.84, "HISS": 1.14, "r²SCAN": 0.61}, "doubts_on_the_cross_section": "In HSE06 the capture releases over three times its relaxation energy, where one vibration gives far too little, and other routes usually take over.", "direct_multiphonon_cross_section_at_300_K_cm²": {"HSE06": 1.5e-22, "DD-r²SCAN": 4.9e-21, "HISS": "under 1e-24", "r²SCAN": 5.3e-18}, "in_HSE06": {"coupling_eV_per_u½Å": 0.0028, "coupling_taken_at": "As_Ga–Zn_Ga(+1)", "Sommerfeld_factor_at_300_K": 1.0, "coefficient_at_300_K_cm³_per_s": 2.4e-15, "cross_section_cm²": {"150 K": "under 1e-24", "450 K": 6.5e-21}, "its_activation_energy_near_300_K_eV": 0.25}}, "agreement_between_methods": {"the_level_lies": {"in the gap's upper half": "HSE06 and HISS", "in the gap's lower half": "DD-r²SCAN and r²SCAN"}, "the_lower_barrier_on_the_curves_is": {"the electron's": "HSE06 and HISS", "neither, within 0.05 eV or both too high": "DD-r²SCAN and r²SCAN"}, "the_electron's_capture_is": {"inverted": "HSE06, DD-r²SCAN, HISS and r²SCAN"}, "the_hole's_capture_is": {"inverted": "HSE06, DD-r²SCAN, HISS and r²SCAN"}, "range_of_λ_among_the_hybrids_as_percent_of_its_mean": 13}, "atoms_in_HSE06": {"orbital_that_takes_the_carrier": "By Löwdin's projections at x = 0.5 and one k-point, which can make like atoms differ, it has 16% on As1 (mostly s), 14% on As8 (mostly p), 14% on As7 (mostly p), 14% on As6 (mostly p) and 9% on As5 (mostly p), and 10% on the half of the atoms that is furthest from the defect.", "bonds_and_near_distances_that_change_most_Å_from_+1_to_0": ["As8–As1 2.477 → 2.554", "As7–As1 2.477 → 2.554", "As6–As1 2.470 → 2.540", "Ga1–As8 2.528 → 2.479", "As7–Ga2 2.528 → 2.479", "Ga3–As8 2.511 → 2.465"], "columns": "atom | place at x = 0, in Å from the defect's middle | move to x = 1, in Å | moments at x = 0 and 1, in μB | Bader charges likewise", "nearest_atoms": ["As1 | 1.43 0.04 1.43 | 0.02 -0.02 0.02 | 0.00 0.08 | 0.04 0.15", "Zn1 | -1.43 -0.04 -1.43 | 0.01 0.01 0.01 | 0.00 0.00 | 0.60 0.60", "As2 | -2.84 -1.39 0.00 | 0.01 -0.01 0.00 | 0.00 0.00 | -0.80 -0.80", "As3 | 0.00 -1.39 -2.84 | 0.00 -0.01 0.01 | 0.00 0.00 | -0.80 -0.80", "As4 | -2.80 1.44 -2.80 | 0.00 -0.01 0.00 | 0.00 0.01 | -0.80 -0.80", "As5 | -0.01 1.43 -0.01 | 0.00 0.01 0.00 | 0.00 0.09 | -0.49 -0.57", "As6 | 2.87 1.44 2.87 | 0.03 0.07 0.03 | 0.00 0.15 | -0.52 -0.61", "As7 | 2.85 -1.41 0.01 | 0.04 -0.04 -0.07 | 0.00 0.16 | -0.52 -0.61", "As8 | 0.01 -1.41 2.85 | -0.08 -0.04 0.04 | 0.00 0.16 | -0.52 -0.61", "Ga1 | -1.46 -2.83 1.36 | -0.01 -0.01 0.03 | 0.00 0.01 | 0.81 0.81", "Ga2 | 1.36 -2.83 -1.46 | 0.03 -0.01 -0.01 | 0.00 0.01 | 0.81 0.81", "Ga3 | -1.43 0.08 4.28 | -0.01 -0.03 0.01 | 0.00 0.01 | 0.80 0.81"]}, "curves_in_HSE06": {"columns": "x | Q in u½Å | the cell's energy in eV above its own minimum, of As_Ga–Zn_Ga(+1) | of As_Ga–Zn_Ga(0). Brackets mark a point that the curve leaves out, as one charge's electrons are changing their state there or before it, and a dash one that wasn't obtained.", "points": ["-3.80 | -7.64 | 2.618 | –", "-2.85 | -5.72 | 1.415 | (2.274)", "-1.91 | -3.83 | 0.613 | 1.302", "-0.95 | -1.90 | 0.146 | 0.581", "0.00 | 0.00 | 0.000 | 0.153", "0.25 | 0.50 | 0.010 | 0.086", "0.50 | 1.00 | 0.039 | 0.038", "0.75 | 1.51 | 0.087 | 0.010", "1.00 | 2.01 | 0.153 | 0.000", "1.96 | 3.94 | 0.572 | 0.138", "3.00 | 6.02 | 1.304 | 0.597", "4.07 | 8.18 | 2.342 | 1.396", "5.21 | 10.46 | (3.642) | 2.594"]}, "host_crystal": {"primitive_cell_Å": ["2.8340 -2.8341 0.0000", "-2.8340 0.0000 -2.8340", "2.8340 2.8341 0.0000"], "supercell_matrix": [[3, 6, 3], [3, 0, 3], [3, 0, -3]], "nearest_image_Å": 17, "means_over_directions_in_r²SCAN": {"optical_permittivity": 11.67, "static_permittivity": 13.6, "mean_longitudinal_optical_phonon_meV": 36}, "masses_of_one_band_and_valley_in_HSE06": {"electron": {"density_of_states": 0.061, "harmonic_mean": 0.061}, "hole": {"density_of_states": 0.58, "harmonic_mean": 0.13}}}, "notes_on_the_results": {"notes_with_values_in_HSE06_unless_they_name_another_method": ["In this host bonds that should be equal can come out slightly unequal. "]}, "run_times": ["HSE06 relaxation and search for lower electronic states in our DFT code, 3 runs (216 atoms): 24 to 31 s each on one H100.", "HSE06 in our DFT code: both charges' relaxations, the points of both curves, and the searches for lower electronic states (216 atoms): 223 s on one H100.", "HSE06 relaxation of the perfect supercell, and band edges in the primitive cell, in our DFT code (216 atoms): 13 s on one H200.", "HSE06 electron–phonon couplings with the band edges in our DFT code (216 atoms): 174 s on one H100.", "DD-r²SCAN in our DFT code: both charges' relaxations, the points of both curves, and the searches for lower electronic states (216 atoms): 316 s on one H100.", "DD-r²SCAN relaxation of the perfect supercell, and band edges in the primitive cell, in our DFT code (216 atoms): 17 s on one H100.", "HISS in our DFT code: both charges' relaxations, the points of both curves, and the searches for lower electronic states (216 atoms): 323 s on one H100.", "HISS relaxation of the perfect supercell, and band edges in the primitive cell, in our DFT code (216 atoms): 24 s on one H100.", "r²SCAN in our DFT code: both charges' relaxations, the points of both curves, and the searches for lower electronic states (216 atoms): 1,791 s on 32 vCPUs (AMD EPYC 9755).", "r²SCAN relaxation of the perfect supercell, and band edges in the primitive cell, in our DFT code (216 atoms): 34 s on 32 vCPUs (AMD EPYC)."]}